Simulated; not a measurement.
{"formula": "MgMn4Si8O22", "space_group": "P1", "property": "effective masses", "method": {"name": "r²SCAN+U without spin–orbit coupling or phonons, as the bare bands' conductivity masses, averaged over each edge's carriers at 300 K", "program": "The DFT code and BoltzTraP2 26.3.1"}, "notes": ["A carrier's mass is the harmonic mean over directions.", "The distance to the next band is the least at one k-point, among the states within 0.1 eV of the edge.", "The moments are held in their order, which a real crystal may have lost at 300 K. Another order, even of nearly the same energy, can halve or double a heavy mass.", "Values are capped at 50 mₑ. A heavier mass is only rough, and the interpolation's noise can make it far too light.", "These masses can depend strongly on the U, and with the same U two codes differed by a quarter in one of our tests. Real carriers in such a crystal may hop as small polarons, which are left out.", "The remaining notes are on the crystal's structure and ground state.", "In our tests on oxides, the gap in r²SCAN with a U missed measured ones by 0.5 eV on average, and was about as often too wide as too narrow.", "r²SCAN+U can choose the wrong magnetic order, or give one to a crystal that really has none."], "caution": "Some of these results are doubtful; see the notes after them.", "structure": {"cell": {"a": 7.047, "b": 7.551, "c": 8.58, "alpha": 98.99, "beta": 103.59, "gamma": 107.59}, "sites": [["Mg", "1a", -0.0048, -0.0007, -0.0007], ["Mn", "1a", 0.2573, 0.167, 0.793], ["Mn", "1a", 0.4735, 0.4316, 0.5692], ["Mn", "1a", 0.7245, 0.1813, 0.7913], ["Mn", "1a", 0.9618, 0.4318, 0.5768], ["Si", "1a", 0.0876, 0.6024, 0.9682], ["Si", "1a", 0.1288, 0.0165, 0.4101], ["Si", "1a", 0.366, 0.4231, 0.161], ["Si", "1a", 0.3732, 0.787, 0.7969], ["Si", "1a", 0.556, 0.0219, 0.3974], ["Si", "1a", 0.6512, 0.591, 0.9632], ["Si", "1a", 0.8205, 0.8229, 0.5787], ["Si", "1a", 0.835, 0.1827, 0.2156], ["O", "1a", 0.2233, 0.5576, 0.124], ["O", "1a", 0.2212, 0.7894, 0.9165], ["O", "1a", 0.2212, 0.2148, 0.554], ["O", "1a", 0.257, 0.2157, 0.0308], ["O", "1a", 0.2597, 0.5967, 0.6449], ["O", "1a", 0.3069, 0.958, 0.3544], ["O", "1a", 0.4038, 0.3995, 0.3452], ["O", "1a", 0.4273, 0.9888, 0.7493], ["O", "1a", 0.5505, 0.4069, 0.8042], ["O", "1a", 0.5827, 0.5351, 0.1197], ["O", "1a", 0.589, 0.7679, 0.9081], ["O", "1a", 0.6127, 0.0499, 0.2297], ["O", "1a", 0.6189, 0.8522, 0.4647], ["O", "1a", 0.6853, 0.2201, 0.5437], ["O", "1a", 0.754, 0.6084, 0.6066], ["O", "1a", 0.8321, 0.1887, 0.0309], ["O", "1a", 0.9074, 0.6808, 0.0131], ["O", "1a", 0.9218, 0.9859, 0.7533], ["O", "1a", 0.9323, 0.3803, 0.3535], ["O", "1a", 0.9821, 0.0429, 0.2439], ["O", "1a", 0.9929, 0.422, 0.8078], ["O", "1a", 0.9953, 0.8504, 0.4804]], "relaxed_in": "r²SCAN+U (U = 1.7 eV on Mn)", "starting_structure": "a calculated one from the Materials Project"}, "values": {"electron_mass_mₑ": 16, "electron_masses_by_direction_mₑ": {"along c": 5.6, "at 15° from a": "over 50", "normal to the ac plane": "over 50"}, "electron_density_of_states_mass_mₑ": 11, "effective_density_of_conduction_states_at_300_K_per_cm3": 8.8e+20, "distance_to_the_next_conduction_band_of_its_spin_eV": 0.03, "hole_mass_mₑ": 9.4, "hole_masses_by_direction_mₑ": {"along c": 3.1, "at 14° from a": "over 50", "normal to the ac plane": "over 50"}, "hole_density_of_states_mass_mₑ": 9.8, "effective_density_of_valence_states_at_300_K_per_cm3": 7.7e+20, "distance_to_the_next_valence_band_of_its_spin_eV": 0.4}, "ground_state": {"method": "r²SCAN+U", "program": "dft", "energy_above_hull_meV_per_atom": 56, "magnetic_order": "antiferromagnetic"}, "notes_on_the_results": {"notes": ["Electrons: 5.63 mₑ along c, 68 at 15° from a and 1200 normal to the ac plane, with a harmonic mean of 15.5. Their density-of-states mass, with all bands and valleys, is 10.7 mₑ. At the edge's own wavevector, the next band of its spin lies 0.04 eV higher. Among the states within 0.1 eV of the edge, that vertical distance falls to about 0.03 eV.", "Holes: 3.15 mₑ along c, 760 at 14° from a and 37000 normal to the ac plane, with a harmonic mean of 9.42. Their density-of-states mass, with all bands and valleys, is 9.78 mₑ. At the edge's own wavevector, the next band of its spin lies 0.40 eV lower. Among the states within 0.1 eV of the edge, that vertical distance is no smaller.", "The gap of these bands, 0.80 eV, is well under HSE06's, 1.96, but HSE06 can overstate the gaps of such compounds, so either may be the nearer.", "The magnetic cell is twice as large as the crystal's primitive cell. That folds the bands, so the next band can be the same one, brought from another wavevector."], "on_the_method": {"known_error": "We have no test on magnets or on bands as narrow as its electrons' and holes', whose masses depend strongly on the functional and the U, and whose real carriers often hop as small polarons."}}, "run_times": {"this_property": ["r²SCAN+U single point with band energies, 6 runs (70 atoms, 48 k-points, spin-polarised): from 3.0 min (bands at 42 k-points) to 9.9 min (bands at 160 k-points) on 16 vCPUs (AMD EPYC), summing to 46 min.", "BoltzTraP2, band interpolation and Boltzmann transport (70 atoms, 8 bands, 209 irreducible k-points): 3 s on 4 vCPUs (AMD EPYC).", "Together these used 12 vCPU-hours."]}}